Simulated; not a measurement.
{"material": "amorphous Si₈₉Y₁₁ oxide", "family": "silicate glasses and oxynitrides", "design": {"base": "Si", "second": "Y", "second_percent": 11, "third": null, "third_percent": 0, "fourth": null, "fourth_percent": 0, "nitrogen": 0}, "nominal_atomic_percent": {"O": 66.04, "Si": 30.22, "Y": 3.74}, "method": "One cell of this glass, which learned potentials quenched from the melt and DFT then relaxed. One cell's values scatter about the glass's. Springs kept the hot anions from pairing. So fast a quench leaves more disorder than a real glass has, and the composition may really crystallise or unmix. VASP then calculated the cells in r²SCAN+rVV10 at one k-point, without spin. A cell counts as relaxed if no force is over 0.15 eV/Å. A learned potential proposes how the ions follow a strain or a field, and directions in which it slides are pinned. That can leave one cell's modulus a fifth too high. The moduli are Voigt's averages, an upper bound. Neighbours are counted within 1.32 times the cation's usual distance to its three nearest anions, and their means are over the cations. The mean bond length averages each kind of bond's median. The formation energy is from the elements' crystals and molecules, whose runs had their own cutoff and k-meshes, with no correction. The electrons' responses are plain r²SCAN's. The spectrum is of independent electrons on a finer mesh, with the empty bands raised by HSE06's shift. Tauc's line is fitted where α is 30,000 to 200,000 per cm, and no gap is given where it ends well below the cells' lowest transitions. The index is at 633 nm, from ε∞ in a finite field, with that spectrum's dispersion.", "check_against_measurements": {"summary": "Against measurements on dense films and bulk glasses of oxides and oxynitrides, this method's mean error, and its root-mean-square error in a change, were: density 1% low and 5% (45 cases); Young's modulus 18% low and 21% (29 cases); index 1% high and 3% (34 cases); dielectric constant κ 3% low and 37% (76 cases); Tauc gap 13% low and 23% (31 cases, and 1 with no value). Over amorphous materials of all sorts, they were 1% high and 2% for 50 bond lengths, and 1% high and 13% for 53 coordination numbers. No formation energy or thermal conductivity was compared.", "properties": {"density": {"bar": "met", "least_change_taken_as_resolved": "12%"}, "Young's modulus": {"bar": "missed, with an error in a change of 21% (23% among films), against a bar of 11% and 64% for predicting no change", "least_change_taken_as_resolved": "26%"}, "refractive index": {"bar": "missed, with an error in a change of 4.1% among films, against a bar of 3.5% and 19% for predicting no change", "least_change_taken_as_resolved": "7%"}, "dielectric constant κ": {"bar": "missed, with an error in a change of 37% (45% among films), against a bar of 15% and 90% for predicting no change", "least_change_taken_as_resolved": "45%"}, "Tauc gap": {"bar": "missed, with an error in a change of 23%, against a bar of 9% and 39% for predicting no change", "least_change_taken_as_resolved": "26%"}, "mean bond length": {"bar": "missed, with an error in a change of 2.7% among films, against a bar of 2% and 22% for predicting no change", "least_change_taken_as_resolved": "4%"}, "mean coordination number": {"bar": "missed, with an error in a change of 13% (15% among films), against a bar of 10% and 69% for predicting no change", "least_change_taken_as_resolved": "17%"}}}, "atoms_in_the_cell": {"O": 66, "Si": 30, "Y": 4}, "density_g_per_cm3": 2.585, "youngs_modulus_gpa": 59.151, "mean_coordination": 4.088, "mean_bond_length_angstrom": 1.703, "formation_energy_ev_per_atom": -3.033, "static_dielectric_constant": 5.075, "refractive_index": 1.53, "tauc_gap_ev": 6.787, "bulk_modulus_gpa": 41.083, "shear_modulus_gpa": 23.472, "electronic_dielectric_constant": 2.313, "hse06_gap_between_levels_at_gamma_ev": 5.714, "failures": [], "structure_from_the_learned_potential": {"cubic_cell_side_angstrom": 11.325, "positions_angstrom": {"O": [[10.12, 2.071, 1.64], [7.784, 9.224, 4.866], [8.084, 8.839, 0.182], [6.653, 0.285, 4.891], [6.857, 4.422, 0.378], [1.444, 2.632, 1.452], [5.274, 6.086, 1.329], [5.179, 1.262, 9.399], [4.988, 2.42, 4.239], [1.549, 6.711, 4.214], [9.894, 1.433, 8.92], [3.517, 10.732, 9.773], [8.415, 0.986, 6.811], [3.368, 0.775, 7.336], [5.028, 0.015, 0.56], [11.263, 3.305, 10.329], [1.183, 1.817, 8.633], [0.63, 9.033, 6.48], [3.113, 7.123, 0.789], [5.003, 7.929, 8.036], [9.731, 5.546, 7.786], [3.233, 7.969, 5.967], [0.523, 5.114, 1.003], [5.657, 4.641, 5.453], [5.323, 8.451, 10.547], [6.312, 4.152, 2.933], [3.961, 2.314, 2.022], [7.773, 6.166, 2.289], [8.739, 9.815, 2.531], [1.741, 9.314, 4.177], [0.315, 2.156, 3.757], [2.825, 8.239, 9.501], [2.717, 4.006, 3.689], [1.068, 10.042, 8.904], [7.975, 10.713, 8.892], [5.747, 9.955, 3.218], [8.327, 2.384, 11.073], [1.563, 2.475, 6.148], [10.387, 9.819, 4.516], [4.331, 6.089, 10.038], [10.635, 8.126, 8.514], [1.777, 9.903, 0.105], [5.377, 9.635, 5.974], [7.916, 5.817, 4.882], [10.197, 10.555, 7.575], [7.525, 1.621, 2.173], [0.799, 0.111, 5.431], [8.511, 6.853, 9.319], [11.182, 5.979, 9.95], [7.019, 5.793, 7.361], [7.412, 2.722, 5.044], [0.21, 0.659, 10.799], [9.389, 4.794, 0.019], [10.008, 5.005, 3.44], [5.757, 7.208, 5.611], [9.474, 7.549, 3.688], [2.737, 1.316, 4.085], [10.608, 9.639, 0.591], [0.619, 0.166, 1.956], [8.761, 0.048, 0.485], [7.837, 4.209, 9.263], [5.895, 1.783, 6.968], [3.831, 7.953, 3.429], [3.339, 4.331, 0.456], [3.593, 3.012, 7.985], [3.179, 1.75, 10.972]], "Si": [[0.453, 10.749, 0.508], [8.128, 3.943, 10.844], [6.614, 5.891, 5.8], [4.624, 1.695, 7.933], [4.332, 7.651, 9.538], [9.028, 9.855, 0.945], [0.56, 9.873, 5.095], [8.195, 5.483, 8.366], [9.103, 9.085, 3.914], [4.276, 0.583, 10.585], [4.751, 8.187, 6.412], [7.125, 1.417, 5.981], [2.314, 2.05, 7.528], [11.309, 9.452, 7.877], [3.498, 2.668, 3.587], [6.169, 3.54, 4.41], [2.577, 7.899, 4.417], [3.908, 5.847, 0.297], [2.938, 2.809, 0.823], [10.998, 4.763, 11.061], [6.6, 5.21, 1.751], [11.275, 1.817, 9.68], [2.292, 9.708, 9.892], [6.361, 9.997, 4.724], [8.673, 1.536, 1.081], [8.854, 6.06, 3.555], [10.186, 6.666, 8.921], [0.272, 1.741, 2.17], [1.325, 1.5, 4.872], [9.07, 0.265, 8.125]], "Y": [[0.828, 5.072, 3.124], [4.671, 8.403, 1.633], [7.282, 8.854, 9.612], [5.697, 0.75, 2.517]]}}, "structure_relaxed_by_dft": {"cubic_cell_side_angstrom": 11.313, "positions_angstrom": {"O": [[10.105, 2.058, 1.642], [7.779, 9.219, 4.873], [8.093, 8.815, 0.163], [6.656, 0.294, 4.889], [6.849, 4.431, 0.361], [1.436, 2.623, 1.443], [5.261, 6.085, 1.319], [5.186, 1.254, 9.398], [4.993, 2.407, 4.223], [1.543, 6.709, 4.224], [9.882, 1.43, 8.934], [3.515, 10.71, 9.737], [8.416, 0.999, 6.809], [3.373, 0.779, 7.327], [4.998, 11.293, 0.567], [11.261, 3.299, 10.327], [1.188, 1.802, 8.629], [0.629, 9.031, 6.478], [3.106, 7.125, 0.774], [4.997, 7.921, 8.028], [9.719, 5.532, 7.766], [3.228, 7.967, 5.959], [0.538, 5.104, 1.006], [5.63, 4.634, 5.428], [5.306, 8.441, 10.541], [6.298, 4.149, 2.914], [3.953, 2.301, 2.012], [7.77, 6.161, 2.277], [8.728, 9.792, 2.523], [1.739, 9.318, 4.172], [0.32, 2.171, 3.758], [2.814, 8.22, 9.483], [2.726, 4.006, 3.68], [1.046, 10.021, 8.92], [7.948, 10.707, 8.887], [5.743, 9.943, 3.216], [8.316, 2.375, 11.059], [1.574, 2.492, 6.151], [10.376, 9.819, 4.514], [4.327, 6.072, 10.019], [10.594, 8.117, 8.499], [1.807, 9.901, 0.12], [5.37, 9.634, 5.973], [7.897, 5.801, 4.863], [10.175, 10.547, 7.579], [7.508, 1.623, 2.173], [0.795, 0.127, 5.435], [8.491, 6.824, 9.309], [11.169, 5.976, 9.939], [7.007, 5.771, 7.339], [7.414, 2.737, 5.043], [0.226, 0.657, 10.804], [9.382, 4.784, 0.016], [10.0, 4.99, 3.428], [5.752, 7.208, 5.603], [9.464, 7.537, 3.698], [2.735, 1.317, 4.087], [10.613, 9.623, 0.594], [0.627, 0.161, 1.978], [8.753, 0.04, 0.486], [7.832, 4.185, 9.24], [5.897, 1.795, 6.962], [3.824, 7.956, 3.416], [3.337, 4.321, 0.45], [3.6, 3.016, 8.0], [3.17, 1.735, 10.952]], "Si": [[0.471, 10.735, 0.525], [8.12, 3.933, 10.824], [6.594, 5.878, 5.781], [4.63, 1.698, 7.934], [4.322, 7.634, 9.524], [9.03, 9.834, 0.939], [0.56, 9.876, 5.096], [8.182, 5.461, 8.344], [9.095, 9.076, 3.914], [4.267, 0.567, 10.567], [4.746, 8.185, 6.406], [7.127, 1.429, 5.976], [2.32, 2.057, 7.533], [11.285, 9.442, 7.875], [3.501, 2.662, 3.579], [6.167, 3.536, 4.389], [2.574, 7.902, 4.411], [3.902, 5.841, 0.294], [2.928, 2.8, 0.813], [10.994, 4.758, 11.053], [6.588, 5.216, 1.736], [11.271, 1.811, 9.68], [2.289, 9.689, 9.883], [6.357, 9.995, 4.725], [8.66, 1.528, 1.081], [8.845, 6.048, 3.545], [10.17, 6.651, 8.906], [0.269, 1.739, 2.175], [1.324, 1.516, 4.879], [9.053, 0.274, 8.13]], "Y": [[0.833, 5.074, 3.132], [4.631, 8.449, 1.61], [7.266, 8.844, 9.598], [5.685, 0.737, 2.505]]}}, "run_times": ["melt and quench on the learned potential PET-MAD-S 1.6 (with VASP's single points, to correct its pressure), 6 runs (98 to 103 atoms): 5,059 to 6,545 s each on 4 vCPUs (AMD EPYC).", "r²SCAN+rVV10 relaxation in VASP, 6 runs (98 to 103 atoms): 278 to 855 s each on 16 vCPUs (AMD EPYC, Intel Xeon).", "r²SCAN response to a field in VASP, 4 runs (100 to 103 atoms): 1,241 to 1,868 s each on 16 vCPUs (AMD EPYC, Intel Xeon).", "r²SCAN+rVV10 force constants in VASP, 4 runs (100 to 103 atoms): 629 to 836 s each on 16 vCPUs (AMD EPYC, Intel Xeon).", "r²SCAN+rVV10 elastic constants in VASP, 5 runs (98 to 103 atoms): 740 to 3,076 s each on 16 vCPUs (AMD EPYC, Intel Xeon).", "HSE06 levels in VASP, 4 runs (100 to 103 atoms): 157 to 246 s each on 16 vCPUs (AMD EPYC, Intel Xeon).", "r²SCAN optical spectrum in VASP, 4 runs (100 to 103 atoms): 540 to 932 s each on 16 vCPUs (AMD EPYC).", "r²SCAN response to a field in VASP (again, by damped steps, as the Born charges had missed their sum rule) (100 atoms): 1,736 s on 16 vCPUs (Intel Xeon).", "r²SCAN+rVV10 elastic constants in VASP, with no result: 735 s on 16 vCPUs (Intel Xeon)."]}